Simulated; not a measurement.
{"formula": "BaMgCdBr6", "space_group": "P-31c", "property": "electric field gradients and quadrupole couplings", "method": {"name": "r²SCAN+rVV10", "program": "dft", "known_error": "In our tests on 74 crystals, 83 quadrupole couplings of various elements lay typically 10% from the measured ones, and within 25% four times in five, though small ones can be far off."}, "notes": ["The gradients are for atoms at rest. Vzz is the tensor's principal value of largest size. A coupling is the size of eQVzz/h, for the isotope's tabulated quadrupole moment Q (Stone, IAEA, INDC(NDS)-0833, 2021).", "The remaining notes are on the crystal's structure and ground state.", "The gap of a halide in r²SCAN+rVV10 is typically 25 to 35% too narrow, by our tests."], "structure": {"cell": {"a": 7.041, "c": 13.72}, "sites": [["Ba", "2b", 0, 0, 0], ["Mg", "2c", "1/3", "2/3", 0.25], ["Cd", "2d", "2/3", "1/3", 0.25], ["Br", "12i", 0.0101, 0.3754, 0.1362]], "relaxed_in": "r²SCAN+rVV10", "starting_structure": "a calculated one from the Alexandria database"}, "values": {"sites": {"Ba": {"Vzz_1e21_V_per_m2": -1.94, "asymmetry": 0.0, "isotope": "137Ba", "quadrupole_coupling_size_MHz": 11.1, "highest_NQR_line_MHz": 5.53}, "Mg": {"Vzz_1e21_V_per_m2": -0.056, "asymmetry": 0.0, "isotope": "25Mg", "quadrupole_coupling_size_MHz": 0.27, "highest_NQR_line_MHz": 0.081}, "Cd": {"Vzz_1e21_V_per_m2": 0.29, "asymmetry": 0.0}, "Br": {"Vzz_1e21_V_per_m2": -14.1, "asymmetry": 0.37, "Vzz_axis": "at 85° to its shortest bond (to Mg)", "isotope": "79Br", "quadrupole_coupling_size_MHz": 106, "highest_NQR_line_MHz": 54.0}}}, "ground_state": {"method": "r²SCAN+rVV10", "program": "dft", "energy_above_hull_meV_per_atom": 60, "magnetic_order": "none"}, "notes_on_the_results": {"notes": ["By Löwdin's projections, Br's p orbital along the axis of Vzz holds 1.94 electrons, and the two across it 1.84 each on average. These counts move charge from anions to cations, so they compare only between sites with like neighbours, and to about 0.03 electron. In our tests an imbalance of under 0.2 electron followed the gradient poorly."]}, "run_times": {"this_property": ["r²SCAN+rVV10 single point with electric field gradients (18 atoms, 75 k-points): 16 s on 16 vCPUs (Intel Xeon).", "r²SCAN+rVV10 single point (18 atoms, 75 k-points): 25 s on 16 vCPUs (Intel Xeon).", "Together these used 11 vCPU-minutes."]}}